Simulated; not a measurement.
{"formula": "LuCuS2", "space_group": "Pnma", "property": "dielectric response", "method": {"name": "r²SCAN perturbation theory, at 0 K", "program": "dft", "known_error": "In our tests against measurements, in r²SCAN, electronic permittivities over 5, in transition metals' compounds, were typically 16% too high (12 crystals), and static ones under 20 in those compounds were 13% off (10, mostly measured at room temperature)."}, "notes": ["Our six compounds of Cu had electronic permittivities 15 to 38% too high.", "The indices and the reflectance, at normal incidence, hold well below the gap and above the vibrations, and the polarisability is by Clausius and Mossotti's relation. A single permittivity is a mean over directions, and the single index and the reflectance follow from the mean electronic permittivity. The principal indices are listed lowest first, and the birefringence is their spread.", "Tensors have x along a and y in the plane of a and b, and a Born tensor is that of the atom at its site's listed position, with a row for each direction of the field. An element's sites are numbered in the structure's order.", "The listed frequencies are harmonic, at Γ and transverse, with each degenerate set given once. Stability away from Γ wasn't calculated.", "The remaining notes are on the crystal's structure and ground state.", "r²SCAN puts Cu's and Ag's filled d levels too high, so such a compound's gap is typically 0.6 to 1.1 eV too narrow, and can close."], "caution": "Some of these results are doubtful; see the notes after them.", "values": {"static_permittivity": 14.4, "electronic_permittivity": 7.19, "ionic_permittivity": 7.17, "refractive_index": 2.68, "principal_refractive_indices": [2.569, 2.733, 2.738], "birefringence": 0.17, "reflectance_below_the_gap": 0.209, "electronic_polarisability_Å3_per_formula_unit": 12.7, "static_permittivity_tensor": [[13.7, 0, 0], [0, 16.3, 0], [0, 0, 13.1]], "electronic_permittivity_tensor": [[6.6, 0, 0], [0, 7.47, 0], [0, 0, 7.5]], "born_charges_e": [{"site": "Lu", "mean": 4.05, "tensor": [[3.94, 0, 0.27], [0, 4.33, 0], [0.35, 0, 3.87]]}, {"site": "Cu", "mean": 0.63, "tensor": [[0.57, 0, -0.01], [0, 0.76, 0], [0.02, 0, 0.56]]}, {"site": "S1", "mean": -2.38, "tensor": [[-2.49, 0, -1.04], [0, -2.41, 0], [-0.97, 0, -2.22]]}, {"site": "S2", "mean": -2.3, "tensor": [[-2.02, 0, -0.29], [0, -2.68, 0], [-0.09, 0, -2.2]]}], "infrared_active_frequencies_cm-1": [65, 67, 74, 88, 98, 124, 146, 190, 209, 224, 242, 245, 249, 260, 273, 334, 352], "permittivity_that_each_adds": [0.01, 0.03, 0.21, 0.59, 0.13, 0.12, 0.12, 2.8, 1.31, 0.98, 0.13, 0.14, 0.09, 0.05, 0.2, 0.11, 0.16], "other_optical_frequencies_cm-1": [38, 54, 61, 67, 67, 78, 78, 88, 88, 88, 92, 105, 128, 136, 197, 217, 233, 234, 237, 240, 242, 243, 248, 252, 325, 325, 331, 370], "highest_polar_longitudinal_frequency_cm-1": 372}, "structure": {"cell": {"a": 13.126, "b": 3.876, "c": 6.192}, "sites": [["Lu", "4c", 0.1342, 0.25, -0.001], ["Cu", "4c", 0.4539, 0.25, 0.117], ["S", "4c", 0.2937, 0.25, 0.2626], ["S", "4c", 0.4599, 0.25, 0.7407]], "relaxed_in": "r²SCAN", "starting_structure": "a measured one from the Crystallography Open Database"}, "ground_state": {"method": "r²SCAN", "program": "dft", "energy_above_hull_meV_per_atom": 0, "magnetic_order": "none"}, "notes_on_the_results": {"notes": ["The k-mesh may be coarse for the vibrations. It wasn't refined further, since a small error in their forces would change the static permittivity by under 4%.", "Of the 7.17 that the ions add to the mean permittivity, 2.80 comes from the vibration at 190 cm⁻¹ (kinetic energy 80% S and 17% Lu), 1.31 from that at 209 cm⁻¹ (78% S and 15% Cu) and 0.98 from that at 224 cm⁻¹ (72% S and 19% Cu). The lowest vibration that adds 0.1 or more is at 74 cm⁻¹ (81% Cu and 16% S), and adds 0.21. The polar vibrations' mean frequency, weighted by what each adds and taken over inverse squares, is 160 cm⁻¹.", "The lowest optical vibration's kinetic energy is 51% Lu, 34% Cu and 15% S, and the highest one's 93% S.", "The structure's symmetry forbids piezoelectricity."]}, "run_times": {"this_property": ["r²SCAN DFPT Γ-point phonons, permittivity and Born charges with their ground state (16 atoms, 48 k-points, further k-points of its own for the field's response): 3.3 min on 16 vCPUs (Intel Xeon)."]}}